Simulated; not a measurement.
{"formula": "C14H18Co2N2O14", "space_group": "P-1", "property": "orbital make-up of the electronic states", "method": {"name": "r²SCAN+U+rVV10 (U = 2.3 eV on Co), with Löwdin's projections of the states", "program": "our DFT code", "known_error": "In our tests on eleven compounds of Cr to Ni, VASP's U, which acts on other orbitals than our DFT code's, gave the d states 1 to 9 points more of the valence edge, in one made the lowest empty state another band's, and moved the d states' centre up by up to 0.4 eV and the anion's p down by up to 0.6 in the five where those were compared, while another choice of orbitals often changes a share by 10 to 60% of itself."}, "notes": ["Our DFT code projects the states on free atoms' orbitals, made orthogonal by Löwdin's method, and our own script averages over energy, so counts and shares are approximate.", "A shell's centre is the mean energy of the middle 80% of its filled states, over all its element's atoms, and its marks are the means around their 10% and 90% points. Its count includes its share of the bonds, so a formally empty shell has one too.", "What a shell has below the lowest energy that is counted, as in the 2s bands of N, O and F, is left out, so its count can be short.", "Energies are from the valence-band top, and states are counted down to −12 eV. A shell may have gaps between its marks, so its centre is a mean and needn't be a level. Weight in a distant band can pull a mark far out, and the centre too.", "The U lowers the filled states of the shell that it acts on and raises the empty ones, so these figures depend on its size.", "The shares of the highest filled and the lowest empty state are means over any states that are degenerate with them. Those within 0.3 eV can differ, since a flatter band nearby can outweigh that state.", "The rest of the states lies in shells that aren't named, such as most elements' outer s, or in no orbital, as between the atoms. Most metals' empty p shells aren't projected on, so their neighbours' counts and shares take in part of that weight.", "The remaining notes are on the crystal's structure and ground state.", "In our tests on oxides, the gap in r²SCAN with a U missed measured ones by 0.5 eV on average, and was about as often too wide as too narrow.", "r²SCAN+U+rVV10 can choose the wrong magnetic order, or give one to a crystal that really has none."], "caution": "The crystal's structure or ground state is in some doubt; see the notes after the results.", "values": {"filled_shells": {"N 2p": {"electrons_per_atom": 3.2, "centre_eV": -4.68, "lower_mark_eV": -8.4, "upper_mark_eV": -1.7}, "H 1s": {"electrons_per_atom": 0.5, "centre_eV": -6.82, "lower_mark_eV": -8.9, "upper_mark_eV": -3.8}, "Co 3d": {"electrons_per_atom": 7.2, "centre_eV": -2.23, "lower_mark_eV": -5.2, "upper_mark_eV": -0.3}, "C 2p": {"electrons_per_atom": 2.4, "centre_eV": -5.33, "lower_mark_eV": -9.7, "upper_mark_eV": -1.4}, "O 2p": {"electrons_per_atom": 4.9, "centre_eV": -3.88, "lower_mark_eV": -7.9, "upper_mark_eV": -1.1}}, "shares_within_0.3_eV_of_the_valence_band_top_percent": {"Co 3d": 47, "O 2p": 33, "C 2p": 9, "N 2p": 7, "H 1s": 1, "the rest": 4}, "shares_within_0.3_eV_of_the_conduction_band_bottom_percent": {"N 2p": 52, "C 2p": 41, "Co 3d": 2, "O 2p": 2, "the rest": 3}, "shares_of_the_highest_filled_state_percent": {"O 2p": 40, "Co 3d": 29, "N 2p": 12, "C 2p": 10, "H 1s": 2, "the rest": 7}, "shares_of_the_lowest_empty_state_percent": {"N 2p": 50, "C 2p": 41, "Co 3d": 2, "O 2p": 2, "the rest": 3}}, "structure": {"cell": {"a": 7.206, "b": 7.978, "c": 9.253, "alpha": 97.55, "beta": 102.08, "gamma": 115.59}, "sites": [["N", "2i", 0.172, 0.0648, 0.4412], ["H", "2i", 0.0002, 0.1914, 0.7257], ["H", "2i", 0.1883, 0.0243, 0.8906], ["H", "2i", 0.2214, 0.6876, 0.5294], ["H", "2i", 0.3132, 0.3119, 0.6179], ["H", "2i", 0.3142, 0.5904, 0.4192], ["H", "2i", 0.3358, 0.4942, 0.987], ["H", "2i", 0.3807, 0.844, 0.3376], ["H", "2i", 0.4187, 0.1695, 0.9969], ["H", "2i", 0.5072, 0.9177, 0.2154], ["Co", "2i", 0.3972, 0.1773, 0.3228], ["C", "2i", -0.0002, 0.893, 0.3761], ["C", "2i", 0.0886, 0.4176, 0.0986], ["C", "2i", 0.1024, 0.5804, 0.895], ["C", "2i", 0.1728, 0.1725, 0.5651], ["C", "2i", 0.1893, 0.4978, 0.9939], ["C", "2i", 0.187, 0.3238, 0.1954], ["C", "2i", 0.2092, 0.6605, 0.7796], ["O", "2i", 0.0967, 0.6689, 0.6608], ["O", "2i", 0.1228, 0.1468, 0.1511], ["O", "2i", 0.3339, 0.1081, 0.8899], ["O", "2i", 0.3472, 0.4254, 0.3135], ["O", "2i", 0.338, 0.7142, 0.479], ["O", "2i", 0.4096, 0.7106, 0.8106], ["O", "2i", 0.3965, 0.9205, 0.262]], "relaxed_in": "r²SCAN+U+rVV10 (U = 2.3 eV on Co)", "starting_structure": "a measured one from the Crystallography Open Database"}, "ground_state": {"method": "r²SCAN+U+rVV10", "program": "our DFT code", "energy_above_hull_meV_per_atom": 139, "magnetic_order": "antiferromagnetic"}, "notes_on_the_results": {"notes": ["The remaining notes are on the crystal's structure and ground state.", "The electrons with a U may settle in several states, and this is the lowest that a search found in this cell."]}, "run_times": {"this_property": ["Our DFT code, r²SCAN+U+rVV10 single point with density of states (50 atoms, 48 k-points, 504-point k-mesh for the density of states, spin-polarised): 17 min on 16 vCPUs (Intel Xeon)."]}}